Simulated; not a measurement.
{"molecule": "Ta(OH)", "what": "How hydroxotantalum ionises, takes up an electron and breaks into ions, in the gas", "formula": "HOTa", "ligands": {"OH": "hydroxo"}, "about": "Each species is calculated as one molecule in vacuum, in its lowest form found. Molecules are chosen to fill series, and some have never been made.", "series": ["The ions of M(OH), in the gas", "The ions of TaX, in the gas", "The ions of TaOₙ(OH), in the gas", "The ions of TaFₙ(OH), in the gas", "The ions of TaClₙ(OH), in the gas", "The ions of Ta(OH)ₙ, in the gas", "Ions by the loss of OH from M(OH), in the gas", "Ions by the loss of X from TaX, in the gas", "Ions by the loss of OH from TaOₙ(OH), in the gas", "Ions by the loss of OH from TaFₙ(OH), in the gas", "Ions by the loss of OH from TaClₙ(OH), in the gas", "Ions by the loss of OH from Ta(OH)ₙ, in the gas"], "method": {"program": "PySCF 2.15.1, with density fitting. Our own code converges most of its orbitals, by direct minimisation, moves the atoms, and does some of its sums in a faster order.", "structures": "Relaxed in ωB97X-D3(BJ) and def2-TZVP (def2-SVP on C and H past 12 atoms), with core potentials beyond Kr, and with diffuse s and p functions for an anion. Differences of its forces gave the harmonic vibrations. Hirshfeld's charges and spins rest on spherical, spin-restricted Hartree–Fock atoms in their ground configurations, with fractional fillings.", "search": "A neutral's shapes, conformers and spins were searched with the learned potential OrbMol-v2, and then with DFT. Each ion was relaxed in its likely spins, first in def2-SVP, from the neutral's structure, from forms that the potential proposed and, with up to 8 atoms, from stretched and bent ones. It's the lowest form that any start reached, even if its bonds changed. Other isomers weren't searched for, and may lie lower.", "energies": "Differences of single points on those structures, with all electrons and scalar relativity (X2C), in x2c-TZVPPall with diffuse s, p and d functions (on H, x2c-TZVPall with a diffuse s). Each electronic state is the lowest found in ωB97X-D3(BJ), and the other methods start from it. Open shells are unrestricted, and so is a singlet where that was found to lower it. The main method is ωB97M-V, whose VV10 term is added after convergence, and B2GP-PLYP is a double hybrid. Each species has the spin that is lowest in ωB97M-V, unless all three other functionals put another lower. PBE0, and r²SCAN more so, tend to spread a hole or an extra electron too widely, which makes such ions too stable. An anion counts only if it holds its electron, in ωB97M-V and at its own structure, since the energy of one that doesn't depends on the basis.", "CCSD(T)": "On BHandHLYP's determinant of the same state, in x2c-QZVPPall with diffuse s to f functions (on H, x2c-TZVPPall with diffuse s and p). The empty orbitals are cut to the natural ones with fillings over about 10⁻⁴, and MP2 adds the rest. The valence is correlated, with the outer core of groups 1 to 12 and the filled d shell of groups 13 and 14. It isn't extrapolated to a complete basis.", "shared_terms": "Every method's value includes the same spin–orbit shift, from two-component X2C with Boettger's screening, in a split-valence basis, with 30% exact and 70% non-collinear Slater exchange, whose spin part is scaled where a transition metal's spin would otherwise change. In tests that scaling itself lowered a state by up to 0.14 eV (2% of an ionisation energy), and which states had it isn't recorded. The shift can also miss much of a degenerate level's lowering, which matters most in small radicals of heavy metals. Adiabatic values and thresholds are for 0 K, with the same unscaled zero-point energies. Vertical ones have none. An affinity is positive where the anion lies below the neutral.", "neutrals_whose_search_was_refined_in_PBE0-D3(BJ)_in_dft": ["Ta(OH)", "OH"]}, "checks_against_measurements": ["On 24 measured vertical ionisation energies of transition metals' compounds (d⁰ and d¹⁰ halides and oxides, metallocenes and two carbonyls), ωB97M-V is off by a mean of 0.22 eV (2.3%), which passes the limit of 5% that was set beforehand, as do its trends. It had no case like this one, so this counts as unchecked.", "On 23 measured adiabatic ionisation energies of transition metals' compounds (small oxides, carbonyls, Cp compounds and three monofluorides), ωB97M-V is off by a mean of 0.22 eV (2.9%), which passes the limit of 5% that was set beforehand, as do its trends. It had no case like this one, so this counts as unchecked.", "On 36 measured adiabatic electron affinities of transition metals' compounds (mostly oxides and carbonyls, with only two halides), ωB97M-V is off by a mean of 0.20 eV (9.8%), which passes the limit of 12% that was set beforehand, as do its trends. It had no case like this one, so this counts as unchecked.", "On 14 measured vertical detachment energies (two thirds of them of metal halides' closed-shell anions), ωB97M-V is off by a mean of 0.13 eV (2.7%), but that is too few to judge. It gave no value for 1 more. Its mean signed error is -2.0%, and its largest is 0.22 eV. Its differences between related molecules are 17% off, and 5 of the 5 that are clearly not zero have the right sign. The other methods' mean errors are PBE0-D3(BJ) 11.1% on 14, r²SCAN-D4 15.0% on 14, B2GP-PLYP-D3(BJ) 5.4% on 14, CCSD(T) 1.2% on 14.", "On 16 measured thresholds of dissociative ionisation (of halomethanes, three hydrides and three carbonyls), ωB97M-V is off by a mean of 0.25 eV (2.1%), which passes the limit of 3% that was set beforehand, as do its trends. It had no case like this one, so this counts as unchecked.", "Vertical affinities and the other thresholds have no check of their own."], "check_of_the_search": "120 of these molecules, of up to 25 atoms, were drawn at random and calculated again from other starts, with twice the search. Of 63 main-group ones, 59 kept their ionisation energies and adiabatic affinity within 0.05 eV (about 0.5% of an ionisation energy), and in 1 a value changed by over 0.2 eV or only one search found the ion. Of 57 with a transition metal, 54 kept their ionisation energies and adiabatic affinity within 0.05 eV (about 0.5% of an ionisation energy), and in none a value changed by over 0.2 eV or only one search found the ion.", "check_in_a_second_code": "Psi4 1.11 repeated ωB97M-V's single points for 56 small molecules drawn at random, from its own first guess and with no search for the electronic state. Of 99 adiabatic ionisation energies and affinities, 88 agree within 0.02 eV (about 0.2% of an ionisation energy, or 1% of an affinity), and 9 differ by over 0.1 eV. In 8 of those Psi4's total energies are the higher, as they would be if it stopped in a higher state. The median difference is 0.3 meV. ", "doubts": ["One determinant may give only part of the spin–orbit lowering of the free Ta, so thresholds that produce it may be too high.", "One determinant may give only part of the spin–orbit lowering of the free Ta⁺, so thresholds that produce it may be too high.", "One determinant may give only part of the spin–orbit lowering of the free Ta⁻, so thresholds that produce it may be too high.", "Some of these results are doubtful; see the notes after them."], "ionisation": {"vertical_ionisation_energy": {"eV": {"ωB97M-V": 6.98, "PBE0-D3(BJ)": 6.71, "r²SCAN-D4": 6.59, "B2GP-PLYP-D3(BJ)": 6.81, "CCSD(T)": 6.97}, "agreement": "They agree on its sign, and span 0.39 eV (6% of ωB97M-V's).", "of_which_eV": {"spin–orbit": 0.06}}, "adiabatic_ionisation_energy": {"eV": {"ωB97M-V": 6.95, "PBE0-D3(BJ)": 6.66, "r²SCAN-D4": 6.55, "B2GP-PLYP-D3(BJ)": 6.78, "CCSD(T)": 6.95}, "agreement": "They agree on its sign, and span 0.40 eV (6% of ωB97M-V's).", "of_which_eV": {"zero-point": 0.04, "spin–orbit": 0.06}}, "the_ion's_relaxation_from_the_neutral's_structure_in_ωB97M-V_eV": -0.07, "the_orbital_that_is_emptied_in_ωB97M-V": {"percent_on": {"Ta 6s": 89, "beyond the free atoms' filled and partly filled shells": 6}, "rms_radius_Å": 1.9, "without_that_electron_it_is_a": "quartet"}}, "attachment": {"vertical_electron_affinity": {"eV": {"ωB97M-V": 0.27, "PBE0-D3(BJ)": 0.44, "r²SCAN-D4": 0.53, "B2GP-PLYP-D3(BJ)": 0.3, "CCSD(T)": 0.33}, "agreement": "They agree on its sign, and span 0.26 eV (96% of ωB97M-V's).", "of_which_eV": {"spin–orbit": 0.08}}, "adiabatic_electron_affinity": {"eV": {"ωB97M-V": 0.44, "PBE0-D3(BJ)": 0.59, "r²SCAN-D4": 0.69, "B2GP-PLYP-D3(BJ)": 0.44, "CCSD(T)": 0.49}, "agreement": "They agree on its sign, and span 0.25 eV (57% of ωB97M-V's).", "of_which_eV": {"zero-point": 0.0, "spin–orbit": -0.03}}, "anion's_vertical_detachment_energy": {"eV": {"ωB97M-V": 0.41, "PBE0-D3(BJ)": 0.59, "r²SCAN-D4": 0.61, "B2GP-PLYP-D3(BJ)": 0.41, "CCSD(T)": 0.47}, "agreement": "They agree on its sign, and span 0.20 eV (49% of ωB97M-V's).", "of_which_eV": {"spin–orbit": -0.23}}, "the_ion's_relaxation_from_the_neutral's_structure_in_ωB97M-V_eV": -0.27, "the_extra_electron's_orbital_in_the_relaxed_anion_in_ωB97M-V": {"percent_on": {"Ta 5d": 82, "beyond the free atoms' filled and partly filled shells": 14}, "rms_radius_Å": 1.7, "without_that_electron_it_is_a": "triplet"}}, "breaking": {"a_threshold_is": "The least energy that an electron has to bring, for two parts at rest in their lowest forms. An ion can appear later than that, since no barrier or rate of breaking is calculated, and attachment happens only at the molecule's resonances, which aren't calculated either. A negative threshold means that the step gives out energy. To break a bond into neutrals or an ion pair, an electron usually has to excite the molecule first, which can take several eV more than the energy given. Only the breaks that are listed were calculated, and another, such as one within a ligand or the loss of H2 or HX, may need less.", "breaks": [{"parts": [{"species": "Ta", "name": "tantalum atom", "spins": {"Ta": "quartet", "Ta⁺": "quintet", "Ta⁻": "quintet"}, "in_ωB97M-V_eV": {"adiabatic ionisation energy": 7.71, "adiabatic electron affinity": -0.22}}, {"species": "OH", "name": "hydroxyl radical", "spins": {"OH": "doublet", "OH⁺": "triplet", "OH⁻": "singlet"}, "in_ωB97M-V_eV": {"adiabatic ionisation energy": 12.98, "adiabatic electron affinity": 1.7}}], "thresholds": [{"bond dissociation energy at 0 K": "Ta(OH) → Ta + OH", "eV": {"ωB97M-V": 4.68, "PBE0-D3(BJ)": 4.71, "r²SCAN-D4": 4.76, "B2GP-PLYP-D3(BJ)": 4.69, "CCSD(T)": 4.79}, "agreement": "They agree on its sign, and span 0.11 eV (2% of ωB97M-V's).", "of_which_eV": {"zero-point": -0.07, "spin–orbit": -0.3}}, {"dissociative ionisation": "e⁻ + Ta(OH) → Ta⁺ + OH + 2 e⁻", "eV": {"ωB97M-V": 12.39, "PBE0-D3(BJ)": 12.1, "r²SCAN-D4": 12.01, "B2GP-PLYP-D3(BJ)": 12.3, "CCSD(T)": 12.43}, "agreement": "They agree on its sign, and span 0.42 eV (3% of ωB97M-V's).", "of_which_eV": {"zero-point": -0.07, "spin–orbit": -0.1}, "dissociation_energy_of_Ta(OH)⁺_into_these_in_ωB97M-V_eV": 5.44}, {"dissociative ionisation": "e⁻ + Ta(OH) → Ta + OH⁺ + 2 e⁻", "eV": {"ωB97M-V": 17.65, "PBE0-D3(BJ)": 17.66, "r²SCAN-D4": 17.75, "B2GP-PLYP-D3(BJ)": 17.62, "CCSD(T)": 17.72}, "agreement": "They agree on its sign, and span 0.13 eV (1% of ωB97M-V's).", "of_which_eV": {"zero-point": -0.11, "spin–orbit": -0.3}, "dissociation_energy_of_Ta(OH)⁺_into_these_in_ωB97M-V_eV": 10.7}, {"dissociative attachment": "e⁻ + Ta(OH) → Ta⁻ + OH", "eV": {"ωB97M-V": 4.9, "PBE0-D3(BJ)": 4.56, "r²SCAN-D4": 4.54, "B2GP-PLYP-D3(BJ)": 4.9, "CCSD(T)": 4.81}, "agreement": "They agree on its sign, and span 0.36 eV (7% of ωB97M-V's).", "of_which_eV": {"zero-point": -0.07, "spin–orbit": 0.01}, "dissociation_energy_of_Ta(OH)⁻_into_these_in_ωB97M-V_eV": 5.34}, {"dissociative attachment": "e⁻ + Ta(OH) → Ta + OH⁻", "eV": {"ωB97M-V": 2.97, "PBE0-D3(BJ)": 3.13, "r²SCAN-D4": 3.15, "B2GP-PLYP-D3(BJ)": 2.95, "CCSD(T)": 3.01}, "agreement": "They agree on its sign, and span 0.20 eV (7% of ωB97M-V's).", "of_which_eV": {"zero-point": -0.07, "spin–orbit": -0.3}, "dissociation_energy_of_Ta(OH)⁻_into_these_in_ωB97M-V_eV": 3.41}, {"ion pair": "e⁻ + Ta(OH) → Ta⁺ + OH⁻ + e⁻", "eV": {"ωB97M-V": 10.68, "PBE0-D3(BJ)": 10.52, "r²SCAN-D4": 10.4, "B2GP-PLYP-D3(BJ)": 10.57, "CCSD(T)": 10.65}, "agreement": "They agree on its sign, and span 0.28 eV (3% of ωB97M-V's).", "of_which_eV": {"zero-point": -0.07, "spin–orbit": -0.1}}]}], "notes": ["In ωB97M-V the lowest dissociative ionisation here is e⁻ + Ta(OH) → Ta⁺ + OH + 2 e⁻, at 12.39 eV. It's the lowest in the other methods too.", "In ωB97M-V the lowest dissociative attachment here is e⁻ + Ta(OH) → Ta + OH⁻, at 2.97 eV. It's the lowest in the other methods too."]}, "structures": [{"species": "Ta(OH)", "spin": "triplet", "⟨S²⟩_in_ωB97M-V": 2.1, "spins_relaxed": ["singlet", "triplet", "quintet"], "electronic_energies_of_other_low_spins_over_this_one_eV": {"singlet": {"ωB97M-V": 0.36, "PBE0-D3(BJ)": 0.29, "r²SCAN-D4": 0.02, "B2GP-PLYP-D3(BJ)": 0.29, "note": "This is a mixture of spins (⟨S²⟩ is 1.04 in ωB97M-V), so the pure singlet's gap may differ much. It's probably about twice as large."}}, "in_ωB97X-D3(BJ)": {"parts": [{"part": "Ta", "count": 1, "Hirshfeld_charge_e": 0.09, "Hirshfeld_spin": 2.0}, {"part": "OH", "count": 1, "distances_Å": {"Ta–O": 1.826}, "Hirshfeld_charge_e": -0.09, "Hirshfeld_spin": 0.0}], "zero_point_energy_eV": 0.303, "harmonic_wavenumbers_cm⁻¹": "112 777 4000", "atoms_Å": "Ta 0.000 0.000 0.000; O -0.630 1.105 -1.310; H -0.770 1.747 -2.002"}}, {"species": "Ta(OH)⁺", "spin": "quartet", "⟨S²⟩_in_ωB97M-V": 3.76, "spins_relaxed": ["doublet", "quartet"], "electronic_energies_of_other_low_spins_over_this_one_eV": {"doublet": {"ωB97M-V": 0.13, "PBE0-D3(BJ)": 0.36, "r²SCAN-D4": 0.23, "B2GP-PLYP-D3(BJ)": 0.23, "note": "This is a mixture of spins (⟨S²⟩ is 1.24 in ωB97M-V), so the pure doublet's gap may differ much."}}, "starts_relaxed": {"by the learned potential": 28, "by DFT": 10}, "in_ωB97X-D3(BJ)": {"parts": [{"part": "Ta", "count": 1, "Hirshfeld_charge_e": 0.96, "Hirshfeld_spin": 3.0}, {"part": "OH", "count": 1, "distances_Å": {"Ta–O": 1.78}, "Hirshfeld_charge_e": 0.04, "Hirshfeld_spin": 0.0}], "zero_point_energy_eV": 0.343, "harmonic_wavenumbers_cm⁻¹": "390 396 881 3868", "atoms_Å": "Ta 0.000 0.000 0.000; O -0.370 1.157 -1.301; H -0.572 1.780 -2.008"}}, {"species": "Ta(OH)⁻", "spin": "quartet", "⟨S²⟩_in_ωB97M-V": 3.79, "spins_relaxed": ["doublet", "quartet", "sextet"], "starts_relaxed": {"by the learned potential": 32, "by DFT": 11}, "in_ωB97X-D3(BJ)": {"parts": [{"part": "Ta", "count": 1, "Hirshfeld_charge_e": -0.7, "Hirshfeld_spin": 2.96}, {"part": "OH", "count": 1, "distances_Å": {"Ta–O": 1.95}, "Hirshfeld_charge_e": -0.3, "Hirshfeld_spin": 0.04}], "zero_point_energy_eV": 0.302, "harmonic_wavenumbers_cm⁻¹": "521 577 3771", "atoms_Å": "Ta 0.000 0.000 0.000; O -1.297 0.852 -1.181; H -0.957 1.517 -1.794"}}], "notes_on_the_results": {"doubts": ["The spin–orbit shift, which is only rough for a transition metal's ions, is 0.30 eV for Ta(OH) → Ta + OH (and over 0.3 eV for 2 more thresholds).", "In the reference determinant of CCSD(T), Ta(OH) is a mixture of spins (⟨S²⟩ is 2.20, against 2.00 for a pure triplet), which makes CCSD(T) and B2GP-PLYP-D3(BJ) less sure.", "The doublet of Ta(OH)⁺ lies too close to its quartet to be sure of its spin.", "In the reference determinant of B2GP-PLYP-D3(BJ), Ta(OH) at the anion's structure is a mixture of spins (⟨S²⟩ is 2.25, against 2.00 for a pure triplet), which makes B2GP-PLYP-D3(BJ) less sure."]}, "run_times": ["ωB97X-D3(BJ) relaxations of a neutral species, with its vibrations, and its single points in four functionals and with spin–orbit coupling, and its ions at that structure, its Hartree–Fock orbitals and its dipole in small fields, in PySCF, 3 runs (1 to 3 atoms): 21 to 497 s each on 4 vCPUs (AMD EPYC).", "CCSD(T) in a quadruple-zeta basis, in PySCF, 9 runs (1 to 3 atoms): 8 to 214 s each on 4 vCPUs (AMD EPYC, Intel Xeon).", "search over the ions' shapes, conformers and spins, with the learned potential OrbMol-v2 (3 atoms): 20 s on 4 vCPUs (Intel Xeon).", "ωB97X-D3(BJ) relaxations of a cation, with its vibrations, and its single points in four functionals and with spin–orbit coupling, in PySCF, 3 runs (1 to 3 atoms): 16 to 177 s each on 4 vCPUs (AMD EPYC, Intel Xeon).", "ωB97X-D3(BJ) relaxations of an anion, with its vibrations, and its single points in four functionals and with spin–orbit coupling, in PySCF, 3 runs (1 to 3 atoms): 16 to 339 s each on 4 vCPUs (AMD EPYC, Intel Xeon)."]}